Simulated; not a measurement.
{"formula": "Nb3Mn8Ir", "space_group": "P3m1", "property": "Bader charges", "method": {"name": "r²SCAN, with Bader's analysis of the density", "program": "our DFT code", "known_error": "In our tests on over 100 crystals, our DFT code's and VASP's mean charges of an element differed by 0.01 e in the median, and by about 0.3 e at most, in perchlorates, where our DFT code's match a calculation with all the electrons."}, "notes": ["Sites are numbered by element in the order of the structure's list, and are given only where an element's atoms differ by 0.05 e or more.", "A Bader charge is not an oxidation state: in a salt it's usually smaller, and in an alloy it also counts how the atoms share the space.", "Our own script averages the atoms' charges, and gives any maximum of the density on a bond between two like atoms of a non-metal or metalloid to those atoms.", "Electrons between the atoms, as in an electride, count as an atom's unless the density has a maximum there.", "The values leave out spin–orbit coupling.", "The remaining notes are on the crystal's structure and ground state.", "A non-collinear magnetic order, of which none was calculated, may be lower.", "r²SCAN can give a metal moments that are too large, or that the real one lacks, and can choose the wrong order.", "r²SCAN's large moments on Mn made several metals' volumes over 5% too large in our tests."], "caution": "The crystal's structure or ground state is in some doubt; see the notes after the results.", "structure": {"cell": {"a": 4.988, "c": 7.952}, "sites": [["Nb", "1a", 0, 0, 0], ["Nb", "1a", 0, 0, 0.3598], ["Nb", "1b", "1/3", "2/3", 0.5118], ["Mn", "1c", "2/3", "1/3", 0.434], ["Mn", "1c", "2/3", "1/3", 0.9346], ["Mn", "3d", 0.4941, 0.5059, 0.183], ["Mn", "3d", 0.839, 0.161, 0.6871], ["Ir", "1b", "1/3", "2/3", 0.8697]], "relaxed_in": "r²SCAN", "starting_structure": "a calculated one from the Alexandria database"}, "values": {"mean_charges_e": {"Nb": 0.76, "Mn": -0.1, "Ir": -1.46}, "charges_of_unlike_sites_e": {"Nb1": 0.85, "Nb2": 0.67, "Nb3": 0.76, "Mn1": -0.33, "Mn2": 0.01, "Mn3": -0.14, "Mn4": -0.02}, "mean_basin_volumes_Å3": {"Nb": 15.6, "Mn": 12.8, "Ir": 21.9}}, "ground_state": {"method": "r²SCAN", "program": "our DFT code", "energy_above_hull_meV_per_atom": 68, "magnetic_order": "antiferromagnetic"}, "notes_on_the_results": {"notes": ["The remaining notes are on the crystal's structure and ground state.", "In its magnetic order, a distortion strains the crystal by up to 1.2% and shifts atoms by up to 0.08 Å, which is averaged out in the structure that is given."]}, "run_times": {"this_property": ["Our DFT code, r²SCAN single point with Bader charges (24 atoms, 400 k-points, spin-polarised): 7.9 min on 16 vCPUs (AMD EPYC)."]}}